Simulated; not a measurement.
{"formula": "Ba2CeNbO6", "space_group": "C2/m", "property": "band gap", "method": {"name": "HSE06, without phonons or spin–orbit coupling", "program": "dft", "known_error": "We have no test on such magnets, and in our tests on 44 magnetic insulators of 3d metals HSE06 missed the measured gap by 0.7 eV on average."}, "notes": ["Coordinates of k are in the reciprocal axes of the conventional cell.", "The remaining notes are on the crystal's structure and ground state.", "r²SCAN+U can choose the wrong magnetic order, or give one to a crystal that really has none."], "caution": "The crystal's structure or ground state is in some doubt; see the notes after the results.", "values": {"band_gap_eV": 2.03, "gap_type": "direct", "valence_top_at": "zone-boundary point k = (1, 0, 0)", "conduction_bottom_at": "zone-boundary point k = (1, 0, 0)", "least_direct_gap_eV": 2.03, "sizes_of_the_largest_moments_within_atomic_spheres_μB": {"Ce": 0.93}}, "structure": {"cell": {"a": 10.5, "b": 6.072, "c": 6.138, "beta": 125.25}, "sites": [["Ba", "4i", 0.2484, 0, 0.7428], ["Ce", "2a", 0, 0, 0], ["Nb", "2d", 0, 0.5, 0.5], ["O", "4i", 0.2718, 0, 0.2048], ["O", "8j", 0.0365, 0.268, 0.3096]], "relaxed_in": "r²SCAN+U (U = 1 eV on Ce)", "starting_structure": "a calculated one from the Materials Project"}, "ground_state": {"method": "r²SCAN+U", "program": "dft", "energy_above_hull_meV_per_atom": 0, "band_gap_eV": 0.52, "magnetic_order": "ferromagnetic", "kind_of_order_is_decided_in_this_method": false}, "notes_on_the_results": {"notes": ["Both edges belong to the majority spin.", "The valence bands are as high at a point near k = (0, 0.61, 0), to within 0.01 eV.", "The remaining notes are on the crystal's structure and ground state.", "The magnetic order is undecided, since the lowest states are too close to rank with confidence."]}, "run_times": {"this_property": ["HSE06 single point with band energies (10 atoms, 48 k-points, bands at 7 k-points, spin-polarised): 2.7 min on 16 vCPUs (Intel Xeon)."]}}